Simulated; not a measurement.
{"material": "amorphous SiO₂/largely crystalline HfO₂ with an oxide layer of 75% Pb and 25% Sm", "family": "dipole layers between amorphous silica and largely crystalline hafnia", "design": {"dopant": "Pb", "codopant": "Sm", "share": 25}, "added_cations_1e14_per_cm2": {"Pb": 5.44, "Sm": 1.81}, "method": "Learned potentials made this structure. NEP89 quenched the two films, and PET-MAD relaxed them, and then, with every mass set to 25 u, melted the middle of the stack at 5000 K, held it at 3200 K for 4.5 ps, cooled it to 1400 K in 9 ps and then to 100 K, and relaxed it. r²SCAN in our DFT code at 500 eV (PAW, Γ point, dipole correction) then relaxed it for up to 12 steps, towards 0.12 eV/Å. Atoms tagged 0 stayed where the potentials put them, and those tagged 2 moved as one body. The undoped stacks' and crystalline oxides' values were calculated beforehand in our DFT code, with the same PAW files. A threshold shift is the vacuum step of a blank, which is the same stack with a layer of HfO₂, less this stack's. The learned potential is poor for open 4f shells, so it melted Y in place of Sm, and only the DFT relaxation tells the two apart. There Sm is trivalent, with its 4f electrons held in the core, so their levels are left out of the gap.", "check_against_measurements": "This method missed its check: for six elements, differences between mean shifts were 0.32 V off, where 0.25 was allowed and predicting no change gives 0.44. That supports a large change's direction, and not its size. The other quantities are unchecked. No measured shift was compared for Pb. No measured shift was compared for Sm.", "limits": "There is no silicon channel, gate metal or fixed charge, and the layer was put at the interface by hand. The potentials have no explicit long-range electrostatics. PET-MAD's energies favour large dipoles more than r²SCAN's do, so it probably exaggerates differences between layers. The slab's free faces can set its gap. The melt's height is fixed by an assumed volume for each oxide, which the added thickness mostly repeats.", "note": "This is one small glass. Its step scatters from glass to glass by 0.6 to 1.2 V, depending on the layer, so only the mean of many is a prediction. A state's shares are as our DFT code divides it among the atoms, and another division would give other shares.", "caution": "Some of these results are doubtful; see the notes after them.", "zero_of_the_shifts": "The blank only adds HfO₂ to HfO₂, which should shift nothing, yet its vacuum step lies 0.26 ± 0.05 V from that of the stack with no layer, for an unknown cause. So the zero of these shifts is unsure by about that much, and those from the blank were mostly more negative than the measured ones.", "threshold_shift_of_all_cells_V": {"mean": -0.701, "standard_error": 0.072, "cells": 126, "mean_from_the_stack_with_no_layer": -0.436}, "r2SCAN": {"vacuum_step_hafnia_less_silica_eV": -1.184, "slab_gap_eV": 3.342, "highest_filled_state_shares": {"O": 0.77, "Si": 0.02, "Hf": 0.02, "Sm": 0.0, "Pb": 0.19}, "lowest_empty_state_shares": {"O": 0.41, "Si": 0.01, "Hf": 0.03, "Sm": 0.11, "Pb": 0.43}, "threshold_shift_V": -0.336, "largest_force_left_eV_per_angstrom": 0.086, "dopants": {"Pb": {"effective_coordination_number": 3.34, "oxygen_bond_angstrom": 2.302, "share_of_its_oxygens_on_Si": 0.44, "share_of_its_oxygens_on_Hf": 0.56}, "Sm": {"effective_coordination_number": 5.56, "oxygen_bond_angstrom": 2.308, "share_of_its_oxygens_on_Si": 0.2, "share_of_its_oxygens_on_Hf": 0.8}}, "Si_O_Si_bridges": 45, "oxygens_on_one_Si": 6, "O_O_bonds": 0}, "structure_from_the_learned_potentials": {"cell_angstrom": [10.5, 10.5, 30.0], "elements": "O Si O Si O O O Si O O Si Si O O Si Si O Si O Si O O O O O O Si O O Si Si O Si O O O O O O O O O Si O Si Si Si Si O O O O O O O O Si Si O O O O Si Si O O Si O O O O Si O O Hf O Hf O O O O O O O Hf Hf O Hf O O O O O O O O O O O Hf O Hf O O O Hf Hf O Hf O Hf O O O O Hf O O O O O Hf Hf Hf O Hf O Hf O O O O O Hf Hf O Hf Hf Hf O Hf O Hf O O Sm Pb O O O Pb O Pb Pb O O Pb O Sm O Pb", "tags": "10011010111001110001011000111001110010000001100101111000100010110011111012112111111111122212211122222221211122212221212122211111222121122221112211111111111111111", "positions_angstrom": [[6.459, 0.878, 12.365], [8.084, 5.656, 6.761], [2.458, 1.23, 7.957], [0.423, 1.497, 12.3], [4.225, 6.132, 10.06], [4.621, 7.228, 5.666], [2.53, 3.031, 10.004], [8.967, 0.831, 7.345], [4.239, 7.228, 12.36], [6.129, 8.629, 10.954], [2.967, 3.218, 11.555], [7.81, 8.662, 6.962], [7.625, 8.585, 8.595], [8.366, 6.723, 10.753], [3.311, 6.3, 11.377], [6.97, 9.386, 9.803], [8.011, 5.58, 8.389], [2.859, 3.557, 5.928], [8.404, 7.239, 6.434], [8.423, 6.652, 12.388], [5.014, 1.647, 7.404], [9.473, 7.649, 12.989], [9.704, 2.586, 12.169], [6.356, 9.006, 6.33], [0.539, 3.223, 8.125], [4.599, 8.04, 8.129], [6.012, 2.225, 11.545], [9.215, 4.326, 10.316], [1.388, 2.938, 16.87], [5.016, 5.669, 6.08], [3.93, 6.607, 8.555], [5.626, 9.17, 13.502], [1.255, 7.37, 9.406], [2.948, 4.819, 11.958], [9.648, 1.973, 6.396], [4.716, 5.544, 7.658], [0.408, 0.385, 11.054], [10.43, 6.488, 9.113], [6.643, 5.344, 5.996], [5.637, 10.237, 8.919], [2.336, 6.854, 8.313], [2.965, 3.714, 7.539], [6.07, 1.26, 8.551], [7.154, 3.338, 11.863], [5.708, 7.981, 12.386], [10.417, 3.417, 6.607], [4.815, 8.59, 6.6], [8.972, 9.907, 15.78], [9.85, 0.458, 8.64], [8.536, 9.807, 10.446], [7.785, 10.111, 14.608], [1.841, 2.354, 12.348], [1.926, 7.06, 10.904], [3.967, 4.629, 5.333], [7.546, 1.38, 7.903], [0.984, 8.976, 9.205], [6.372, 0.123, 13.851], [3.644, 0.997, 6.815], [3.87, 9.921, 6.385], [9.304, 4.615, 6.376], [4.483, 2.702, 11.902], [1.226, 3.705, 5.624], [9.032, 5.791, 9.616], [8.715, 3.801, 11.773], [8.76, 9.914, 6.557], [3.258, 1.998, 5.568], [10.152, 10.033, 9.881], [6.857, 6.929, 12.861], [6.037, 2.09, 9.931], [8.182, 3.549, 16.942], [10.106, 8.849, 15.31], [2.073, 2.758, 8.492], [5.018, 7.772, 21.01], [3.211, 9.133, 22.845], [8.355, 3.92, 18.986], [8.435, 7.818, 20.982], [1.459, 8.018, 23.131], [1.404, 7.803, 20.971], [5.012, 0.05, 20.82], [3.072, 10.21, 19.305], [10.078, 7.896, 19.033], [8.427, 5.279, 20.631], [4.955, 2.594, 20.948], [3.252, 5.068, 18.651], [3.343, 1.3, 20.549], [3.121, 6.227, 20.568], [8.484, 0.103, 20.61], [10.21, 0.106, 24.234], [8.458, 4.203, 24.66], [4.957, 4.202, 24.667], [3.276, 7.636, 19.191], [8.461, 1.397, 24.608], [1.461, 9.457, 24.657], [4.874, 5.221, 20.678], [4.979, 3.215, 17.014], [9.873, 5.408, 18.491], [10.208, 9.133, 22.844], [8.458, 9.455, 24.659], [4.959, 6.646, 24.61], [3.21, 5.353, 24.236], [10.206, 1.356, 22.649], [3.211, 0.102, 24.236], [1.456, 6.647, 24.602], [8.401, 2.605, 20.963], [1.455, 1.398, 24.606], [10.152, 1.502, 20.492], [10.096, 6.417, 20.484], [3.355, 2.43, 18.91], [6.709, 0.104, 24.236], [3.212, 3.883, 22.845], [8.457, 2.767, 23.134], [0.247, 10.472, 19.38], [6.705, 3.884, 22.846], [3.211, 1.356, 22.654], [4.96, 9.454, 24.663], [1.219, 4.323, 18.32], [6.704, 6.607, 22.654], [1.56, 8.376, 17.306], [6.707, 9.135, 22.844], [1.511, 2.16, 21.039], [10.209, 6.605, 22.649], [8.458, 8.018, 23.133], [6.708, 5.352, 24.238], [1.493, 8.951, 19.204], [6.59, 5.089, 18.828], [8.328, 9.096, 19.287], [6.624, 10.313, 18.929], [4.951, 9.056, 19.356], [1.462, 4.205, 24.659], [3.21, 6.606, 22.652], [4.962, 1.397, 24.612], [1.343, 5.715, 16.821], [8.46, 6.644, 24.603], [4.952, 3.802, 19.098], [6.64, 6.365, 20.497], [10.21, 3.881, 22.844], [4.959, 8.016, 23.135], [1.461, 2.767, 23.132], [10.21, 5.353, 24.233], [6.726, 7.802, 19.054], [6.726, 1.178, 20.553], [9.361, 0.859, 16.331], [4.958, 2.766, 23.136], [6.708, 1.358, 22.652], [4.966, 6.108, 15.995], [3.263, 6.824, 17.146], [6.272, 7.926, 16.09], [0.264, 0.657, 13.643], [4.686, 8.716, 17.314], [10.2, 2.935, 19.069], [6.083, 4.305, 15.451], [5.587, 1.055, 14.862], [0.737, 8.909, 13.423], [6.848, 1.434, 16.924], [6.698, 2.537, 19.051], [8.485, 9.054, 17.146], [10.023, 2.795, 15.526], [1.315, 5.254, 20.337], [10.291, 7.234, 16.936], [8.782, 5.081, 12.79], [3.199, 1.645, 16.772]]}, "structure_after_r2SCAN": {"cell_angstrom": [10.5, 10.5, 30.0], "elements": "O Si O Si O O O Si O O Si Si O O Si Si O Si O Si O O O O O O Si O O Si Si O Si O O O O O O O O O Si O Si Si Si Si O O O O O O O O Si Si O O O O Si Si O O Si O O O O Si O O Hf O Hf O O O O O O O Hf Hf O Hf O O O O O O O O O O O Hf O Hf O O O Hf Hf O Hf O Hf O O O O Hf O O O O O Hf Hf Hf O Hf O Hf O O O O O Hf Hf O Hf Hf Hf O Hf O Hf O O Sm Pb O O O Pb O Pb Pb O O Pb O Sm O Pb", "tags": "10011010111001110001011000111001110010000001100101111000100010110011111012112111111111122212211122222221211122212221212122211111222121122221112211111111111111111", "positions_angstrom": [[6.216, 0.907, 12.24], [8.084, 5.656, 6.761], [2.458, 1.23, 7.957], [0.349, 1.521, 12.29], [4.184, 6.088, 10.05], [4.621, 7.228, 5.666], [2.476, 3.048, 10.001], [8.967, 0.831, 7.345], [4.241, 7.142, 12.345], [6.1, 8.606, 10.918], [2.872, 3.257, 11.552], [7.81, 8.662, 6.962], [7.625, 8.585, 8.595], [8.364, 6.76, 10.759], [3.266, 6.292, 11.362], [6.965, 9.382, 9.802], [8.011, 5.58, 8.389], [2.859, 3.557, 5.928], [8.404, 7.239, 6.434], [8.412, 6.689, 12.397], [5.014, 1.647, 7.404], [9.55, 7.577, 13.019], [9.619, 2.594, 12.143], [6.356, 9.006, 6.33], [0.539, 3.223, 8.125], [4.599, 8.04, 8.129], [5.903, 2.301, 11.471], [9.177, 4.349, 10.317], [0.657, 3.078, 16.686], [5.016, 5.669, 6.08], [3.93, 6.607, 8.555], [5.308, 9.216, 13.374], [1.253, 7.378, 9.402], [2.824, 4.845, 11.965], [9.648, 1.973, 6.396], [4.716, 5.544, 7.658], [0.38, 0.401, 11.059], [10.43, 6.488, 9.113], [6.643, 5.344, 5.996], [5.637, 10.237, 8.919], [2.336, 6.854, 8.313], [2.965, 3.714, 7.539], [6.07, 1.26, 8.551], [7.083, 3.351, 11.838], [5.646, 7.999, 12.356], [10.417, 3.417, 6.607], [4.815, 8.59, 6.6], [8.394, 10.188, 15.719], [9.85, 0.458, 8.64], [8.522, 9.808, 10.446], [7.259, 10.376, 14.544], [1.757, 2.388, 12.343], [1.914, 7.094, 10.896], [3.967, 4.629, 5.333], [7.546, 1.38, 7.903], [0.984, 8.976, 9.205], [5.888, 0.228, 13.713], [3.644, 0.997, 6.815], [3.87, 9.921, 6.385], [9.304, 4.615, 6.376], [4.402, 2.804, 11.852], [1.226, 3.705, 5.624], [9.023, 5.816, 9.624], [8.641, 3.821, 11.757], [8.76, 9.914, 6.557], [3.258, 1.998, 5.568], [10.149, 10.034, 9.884], [6.872, 7.069, 12.898], [5.97, 2.17, 9.866], [7.408, 3.786, 16.721], [9.455, 9.108, 15.189], [2.073, 2.758, 8.492], [4.23, 7.974, 20.775], [2.397, 9.324, 22.627], [7.57, 4.093, 18.801], [7.64, 8.0, 20.776], [0.645, 8.21, 22.912], [0.613, 7.972, 20.748], [4.179, 0.246, 20.58], [2.202, 10.4, 19.097], [9.287, 7.988, 18.824], [7.618, 5.458, 20.435], [4.142, 2.788, 20.727], [2.465, 5.238, 18.45], [2.522, 1.495, 20.323], [2.332, 6.417, 20.348], [7.643, 0.304, 20.521], [9.396, 0.297, 24.015], [7.644, 4.395, 24.441], [4.143, 4.394, 24.448], [2.485, 7.822, 18.958], [7.647, 1.589, 24.39], [0.647, 9.649, 24.439], [4.091, 5.422, 20.456], [4.225, 3.38, 16.794], [9.106, 5.509, 18.339], [9.394, 9.325, 22.626], [7.644, 9.647, 24.441], [4.145, 6.837, 24.391], [2.396, 5.544, 24.017], [9.392, 1.547, 22.43], [2.397, 0.294, 24.018], [0.642, 6.838, 24.384], [7.604, 2.802, 20.732], [0.641, 1.59, 24.387], [9.323, 1.653, 20.284], [9.31, 6.557, 20.287], [2.554, 2.627, 18.688], [5.895, 0.295, 24.017], [2.398, 4.075, 22.626], [7.643, 2.959, 22.915], [-0.73, 10.51, 19.22], [5.891, 4.076, 22.628], [2.397, 1.548, 22.435], [4.146, 9.646, 24.444], [0.457, 4.441, 18.149], [5.89, 6.798, 22.435], [0.75, 8.501, 17.078], [5.893, 9.326, 22.625], [0.685, 2.313, 20.802], [9.395, 6.797, 22.431], [7.644, 8.21, 22.915], [5.894, 5.544, 24.019], [0.673, 9.085, 18.961], [5.81, 5.282, 18.616], [7.638, 9.341, 19.155], [5.864, 10.495, 18.755], [4.154, 9.254, 19.139], [0.648, 4.396, 24.441], [2.396, 6.798, 22.433], [4.148, 1.588, 24.393], [0.539, 5.786, 16.622], [7.646, 6.836, 24.385], [4.172, 3.991, 18.883], [5.857, 6.571, 20.271], [9.396, 4.073, 22.626], [4.145, 8.208, 22.916], [0.647, 2.959, 22.914], [9.396, 5.544, 24.014], [5.978, 7.993, 18.8], [5.9, 1.371, 20.343], [8.796, 1.138, 16.244], [4.144, 2.958, 22.918], [5.894, 1.55, 22.433], [4.352, 6.246, 15.817], [2.503, 6.961, 16.847], [5.691, 7.994, 16.215], [0.168, 0.724, 13.652], [3.949, 8.915, 17.09], [9.395, 3.04, 18.831], [5.404, 4.439, 15.229], [4.954, 1.151, 14.593], [0.596, 9.033, 13.75], [6.104, 1.596, 16.702], [5.903, 2.718, 18.83], [7.83, 9.383, 17.054], [9.306, 3.05, 15.367], [0.539, 5.409, 20.154], [9.415, 7.3, 16.669], [8.68, 5.096, 12.779], [2.464, 1.808, 16.541]]}, "notes_on_the_results": {"known_limit": "Where our DFT code holds a lanthanide's 4f shell in the core, it uses pslibrary's PAW files with an added f projector. That projector was set by agreement with VASP, so a repeat in VASP isn't wholly independent. "}, "run_times": ["melt and quench of 2 cells with the learned potential PET-MAD, 64 runs (161 atoms): 2,015 to 6,331 s each on 4 vCPUs (AMD EPYC, Intel Xeon).", "r²SCAN relaxation in our DFT code, 127 runs (161 atoms): 126 to 974 s each on 16 vCPUs (AMD EPYC, Intel Xeon).", "HSE06 single point in our DFT code, 4 runs (161 atoms): 677 to 1,255 s each on 16 vCPUs (AMD EPYC, Intel Xeon)."]}